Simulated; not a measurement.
{"material": "amorphous SiO₂/largely crystalline HfO₂ with an oxide layer of 75% Po and 25% Lu", "family": "dipole layers between amorphous silica and largely crystalline hafnia", "design": {"dopant": "Lu", "codopant": "Po", "share": 75}, "added_cations_1e14_per_cm2": {"Lu": 1.81, "Po": 5.44}, "method": "Learned potentials made this structure. NEP89 quenched the two films, and PET-MAD relaxed them, and then, with every mass set to 25 u, melted the middle of the stack at 5000 K, held it at 3200 K for 4.5 ps, cooled it to 1400 K in 9 ps and then to 100 K, and relaxed it. r²SCAN at 500 eV (PAW, Γ point, dipole correction) then relaxed it for up to 12 steps, towards 0.12 eV/Å. Atoms tagged 0 stayed where the potentials put them, and those tagged 2 moved as one body. The undoped stacks' and crystalline oxides' values were calculated beforehand in the DFT code, with the same PAW files. A threshold shift is the vacuum step of a blank, which is the same stack with a layer of HfO₂, less this stack's.", "check_against_measurements": "This method missed its check: for six elements, differences between mean shifts were 0.32 V off, where 0.25 was allowed and predicting no change gives 0.44. That supports a large change's direction, and not its size. The other quantities are unchecked. No measured shift was compared for Lu. No measured shift was compared for Po.", "limits": "There is no silicon channel, gate metal or fixed charge, and the layer was put at the interface by hand. The potentials have no explicit long-range electrostatics. PET-MAD's energies favour large dipoles more than r²SCAN's do, so it probably exaggerates differences between layers. The slab's free faces can set its gap. The melt's height is fixed by an assumed volume for each oxide, which the added thickness mostly repeats.", "note": "This is one small glass. Its step scatters from glass to glass by 0.6 to 1.2 V, depending on the layer, so only the mean of many is a prediction. A state's shares are as the DFT code divides it among the atoms, and another division would give other shares.", "zero_of_the_shifts": "The blank only adds HfO₂ to HfO₂, which should shift nothing, yet its vacuum step lies 0.26 ± 0.05 V from that of the stack with no layer, for an unknown cause. So the zero of these shifts is unsure by about that much, and those from the blank were mostly more negative than the measured ones.", "threshold_shift_of_all_cells_V": {"mean": -0.796, "standard_error": 0.071, "cells": 125, "mean_from_the_stack_with_no_layer": -0.527}, "r2SCAN": {"vacuum_step_hafnia_less_silica_eV": -0.205, "slab_gap_eV": 2.894, "highest_filled_state_shares": {"Si": 0.01, "O": 0.85, "Hf": 0.02, "Lu": 0.0, "Po": 0.12}, "lowest_empty_state_shares": {"Si": 0.01, "O": 0.44, "Hf": 0.01, "Lu": 0.0, "Po": 0.55}, "threshold_shift_V": -1.323, "largest_force_left_eV_per_angstrom": 0.065, "dopants": {"Lu": {"effective_coordination_number": 5.22, "oxygen_bond_angstrom": 2.2, "share_of_its_oxygens_on_Si": 0.36, "share_of_its_oxygens_on_Hf": 0.55}, "Po": {"effective_coordination_number": 3.37, "oxygen_bond_angstrom": 2.032, "share_of_its_oxygens_on_Si": 0.29, "share_of_its_oxygens_on_Hf": 0.29}}, "Si_O_Si_bridges": 43, "oxygens_on_one_Si": 10, "O_O_bonds": 0}, "structure_from_the_learned_potentials": {"cell_angstrom": [10.5, 10.5, 30.0], "elements": "Si O O O O O O O O O Si O Si O O Si Si Si O O O O Si O O O O O Si O O Si O O O Si Si O O O O O O O O Si O Si O O Si Si Si O Si Si Si Si O O Si O O Si O O O Si O O Si O O O Hf Hf Hf O O Hf Hf O O O O Hf O O O Hf O O Hf O O O Hf O O Hf Hf Hf O Hf O O O O Hf O Hf O O O Hf Hf O O O O Hf O Hf O Hf O O O O Hf O O O O O O O Hf O O O O Hf Hf O O Lu Po Po Po O O O Lu O O O O O O Po O O O O Po Po", "tags": "10111111100010110000100100100100111111000100100010111111100011001100011121121111111122221112121212122121122122222111212221212212122211211121122211111111111111111111111", "positions_angstrom": [[6.71, 4.307, 11.684], [1.604, 3.578, 8.795], [1.062, 0.954, 9.709], [2.851, 9.667, 10.314], [7.017, 8.369, 11.866], [7.914, 9.635, 9.882], [8.967, 1.513, 9.973], [6.014, 4.632, 10.252], [3.514, 1.651, 9.879], [5.848, 6.997, 9.158], [1.526, 3.075, 7.262], [8.261, 9.441, 5.531], [8.62, 1.793, 11.541], [1.726, 1.472, 7.197], [5.034, 2.286, 17.176], [8.006, 7.076, 11.532], [8.939, 3.014, 6.177], [4.393, 4.19, 7.204], [9.164, 0.213, 7.654], [5.529, 4.785, 6.146], [0.918, 3.675, 13.768], [5.599, 0.946, 6.36], [9.341, 0.075, 6.037], [0.097, 2.972, 17.074], [7.541, 5.536, 7.716], [2.897, 3.779, 6.599], [8.889, 5.988, 20.744], [0.413, 10.182, 5.775], [8.28, 0.438, 8.975], [1.482, 6.898, 11.444], [4.138, 5.215, 8.437], [7.196, 8.347, 6.163], [7.336, 5.75, 12.198], [5.536, 3.627, 12.548], [0.295, 8.954, 10.357], [0.407, 8.062, 11.728], [1.38, 9.862, 9.591], [1.605, 2.943, 11.337], [1.435, 9.415, 8.015], [3.192, 10.084, 6.126], [8.231, 4.339, 5.474], [0.858, 9.062, 12.922], [5.116, 2.912, 7.9], [6.744, 0.899, 8.69], [8.314, 6.787, 9.968], [7.1, 5.345, 6.156], [7.702, 2.66, 7.201], [7.386, 6.855, 8.659], [5.372, 10.28, 10.855], [7.171, 6.848, 5.476], [1.97, 2.313, 9.905], [4.967, 5.748, 9.696], [0.966, 2.389, 12.747], [7.912, 3.243, 11.588], [4.122, 0.107, 9.85], [3.929, 1.032, 17.208], [6.925, 9.848, 11.158], [1.708, 10.411, 6.758], [7.702, 8.119, 7.693], [9.097, 1.572, 5.386], [1.843, 4.987, 14.127], [2.906, 5.187, 12.893], [4.488, 10.1, 8.356], [6.295, 1.896, 7.498], [9.45, 7.468, 12.161], [1.896, 1.238, 13.346], [5.653, 8.899, 6.181], [4.717, 10.113, 6.746], [10.487, 3.394, 6.688], [9.941, 1.852, 12.461], [2.964, 6.561, 12.018], [3.954, 6.257, 10.799], [4.654, 6.054, 24.614], [1.138, 6.06, 20.959], [5.096, 6.166, 19.157], [6.093, 9.557, 23.088], [10.322, 2.42, 19.183], [7.899, 2.772, 16.897], [9.073, 0.764, 18.822], [7.76, 0.782, 20.461], [2.528, 7.844, 20.467], [3.732, 0.923, 18.86], [6.364, 2.574, 20.954], [6.352, 6.092, 20.928], [2.213, 6.056, 24.563], [0.843, 2.556, 23.082], [9.905, 9.556, 24.614], [4.978, 0.807, 22.796], [3.636, 6.021, 20.595], [5.1, 2.677, 19.304], [8.868, 9.565, 20.662], [10.227, 7.806, 22.8], [5.088, 9.506, 19.192], [4.979, 7.805, 22.801], [9.458, 7.361, 15.56], [10.229, 4.307, 22.798], [10.322, 9.54, 19.071], [2.213, 2.556, 24.556], [6.252, 4.363, 19.052], [8.759, 4.304, 24.191], [6.096, 2.556, 23.092], [7.69, 4.354, 20.483], [9.905, 6.055, 24.614], [7.781, 7.808, 20.474], [6.374, 7.851, 18.999], [4.978, 4.305, 22.8], [2.254, 0.804, 22.6], [8.852, 2.622, 20.571], [0.844, 6.057, 23.088], [2.213, 9.56, 24.561], [3.506, 4.304, 24.188], [7.464, 2.559, 24.57], [7.506, 4.301, 22.607], [6.351, 0.85, 18.978], [2.508, 4.284, 20.524], [10.398, 6.115, 19.305], [7.506, 0.811, 22.607], [1.066, 2.488, 20.963], [7.505, 7.806, 22.606], [4.654, 9.555, 24.612], [3.507, 0.804, 24.186], [7.773, 9.722, 16.294], [6.093, 6.055, 23.09], [3.644, 2.563, 20.756], [3.508, 7.804, 24.19], [7.463, 9.559, 24.561], [6.345, 9.587, 20.909], [2.256, 4.307, 22.602], [1.115, 9.548, 20.892], [8.758, 7.805, 24.19], [9.907, 2.554, 24.611], [10.227, 0.805, 22.796], [0.069, 9.32, 17.085], [2.689, 1.675, 16.461], [4.654, 2.553, 24.614], [3.657, 9.63, 20.664], [1.1, 4.175, 19.11], [2.418, 0.808, 20.517], [7.464, 6.057, 24.563], [2.408, 9.116, 15.297], [3.882, 7.882, 18.917], [2.256, 7.805, 22.606], [0.843, 9.556, 23.086], [8.759, 0.805, 24.191], [2.848, 4.653, 15.395], [7.626, 0.558, 12.023], [2.185, 3.671, 17.162], [9.117, 4.299, 16.621], [4.881, 6.379, 15.219], [2.727, 9.716, 13.474], [1.084, 0.834, 18.998], [6.705, 7.286, 14.962], [3.673, 4.161, 18.744], [6.855, 1.028, 16.766], [5.868, 4.591, 15.05], [4.837, 10.19, 17.04], [1.02, 6.312, 14.403], [9.185, 7.738, 18.974], [9.014, 4.5, 18.694], [1.195, 7.76, 18.98], [4.871, 2.926, 14.367], [6.235, 1.564, 14.707], [0.362, 5.76, 17.258], [3.558, 7.75, 12.925], [4.959, 6.158, 17.142], [8.187, 8.652, 14.736], [0.926, 7.642, 16.269]]}, "structure_after_r2SCAN": {"cell_angstrom": [10.5, 10.5, 30.0], "elements": "Si O O O O O O O O O Si O Si O O Si Si Si O O O O Si O O O O O Si O O Si O O O Si Si O O O O O O O O Si O Si O O Si Si Si O Si Si Si Si O O Si O O Si O O O Si O O Si O O O Hf Hf Hf O O Hf Hf O O O O Hf O O O Hf O O Hf O O O Hf O O Hf Hf Hf O Hf O O O O Hf O Hf O O O Hf Hf O O O O Hf O Hf O Hf O O O O Hf O O O O O O O Hf O O O O Hf Hf O O Lu Po Po Po O O O Lu O O O O O O Po O O O O Po Po", "tags": "10111111100010110000100100100100111111000100100010111111100011001100011121121111111122221112121212122121122122222111212221212212122211211121122211111111111111111111111", "positions_angstrom": [[6.634, 4.351, 11.778], [1.604, 3.578, 8.795], [1.049, 0.974, 9.708], [2.833, 9.683, 10.309], [6.968, 8.389, 11.855], [7.907, 9.643, 9.884], [8.947, 1.53, 9.97], [5.863, 4.666, 10.381], [3.505, 1.659, 9.881], [5.848, 6.997, 9.158], [1.526, 3.075, 7.262], [8.261, 9.441, 5.531], [8.577, 1.844, 11.531], [1.726, 1.472, 7.197], [4.811, 2.496, 17.292], [7.977, 7.107, 11.551], [8.939, 3.014, 6.177], [4.393, 4.19, 7.204], [9.164, 0.213, 7.654], [5.529, 4.785, 6.146], [0.881, 3.844, 13.724], [5.599, 0.946, 6.36], [9.341, 0.075, 6.037], [-0.192, 3.211, 17.197], [7.541, 5.536, 7.716], [2.897, 3.779, 6.599], [8.593, 6.231, 20.882], [0.413, 10.182, 5.775], [8.28, 0.438, 8.975], [1.437, 7.004, 11.512], [4.138, 5.215, 8.437], [7.196, 8.347, 6.163], [7.334, 5.78, 12.232], [5.555, 3.753, 12.805], [0.256, 8.996, 10.343], [0.346, 8.16, 11.753], [1.365, 9.88, 9.588], [1.613, 2.971, 11.342], [1.435, 9.415, 8.015], [3.192, 10.084, 6.126], [8.231, 4.339, 5.474], [0.764, 9.224, 12.902], [5.116, 2.912, 7.9], [6.744, 0.899, 8.69], [8.29, 6.793, 9.983], [7.1, 5.345, 6.156], [7.702, 2.66, 7.201], [7.386, 6.855, 8.659], [5.36, 10.31, 10.856], [7.171, 6.848, 5.476], [1.963, 2.326, 9.916], [4.905, 5.799, 9.724], [0.925, 2.516, 12.768], [7.785, 3.246, 11.549], [4.111, 0.113, 9.848], [3.667, 1.275, 17.36], [6.913, 9.87, 11.156], [1.708, 10.411, 6.758], [7.702, 8.119, 7.693], [9.097, 1.572, 5.386], [1.763, 5.157, 14.185], [2.901, 5.388, 13.004], [4.488, 10.1, 8.356], [6.295, 1.896, 7.498], [9.402, 7.55, 12.176], [1.808, 1.37, 13.447], [5.653, 8.899, 6.181], [4.717, 10.113, 6.746], [10.487, 3.394, 6.688], [9.897, 1.997, 12.445], [2.941, 6.716, 12.056], [3.873, 6.389, 10.782], [4.343, 6.309, 24.768], [0.832, 6.317, 21.094], [4.798, 6.422, 19.319], [5.782, 9.812, 23.241], [10.024, 2.662, 19.334], [7.618, 3.007, 16.945], [8.734, 1.014, 18.924], [7.455, 1.032, 20.629], [2.212, 8.092, 20.624], [3.432, 1.204, 19.006], [6.057, 2.834, 21.099], [6.051, 6.348, 21.07], [1.902, 6.311, 24.716], [0.532, 2.812, 23.236], [9.594, 9.811, 24.767], [4.667, 1.062, 22.95], [3.335, 6.256, 20.74], [4.796, 2.931, 19.458], [8.573, 9.824, 20.798], [9.916, 8.062, 22.953], [4.776, 9.748, 19.358], [4.668, 8.06, 22.954], [9.257, 7.559, 15.596], [9.918, 4.562, 22.952], [10.014, 9.784, 19.205], [1.902, 2.812, 24.709], [5.944, 4.614, 19.199], [8.448, 4.56, 24.344], [5.785, 2.811, 23.246], [7.379, 4.611, 20.642], [9.594, 6.311, 24.767], [7.482, 8.058, 20.629], [6.071, 8.105, 19.161], [4.668, 4.56, 22.953], [1.943, 1.059, 22.754], [8.547, 2.879, 20.693], [0.533, 6.312, 23.241], [1.902, 9.815, 24.714], [3.196, 4.559, 24.342], [7.153, 2.814, 24.723], [7.196, 4.557, 22.76], [6.04, 1.1, 19.166], [2.194, 4.536, 20.678], [10.102, 6.364, 19.438], [7.195, 1.067, 22.76], [0.756, 2.736, 21.102], [7.194, 8.061, 22.76], [4.343, 9.81, 24.765], [3.196, 1.06, 24.339], [7.457, 9.8, 16.515], [5.782, 6.31, 23.243], [3.34, 2.822, 20.91], [3.197, 8.06, 24.343], [7.152, 9.815, 24.714], [6.048, 9.838, 21.062], [1.946, 4.563, 22.755], [0.807, 9.789, 21.024], [8.447, 8.061, 24.343], [9.596, 2.81, 24.764], [9.916, 1.061, 22.949], [-0.192, 9.53, 17.215], [2.435, 1.938, 16.614], [4.343, 2.809, 24.768], [3.347, 9.892, 20.812], [0.776, 4.42, 19.26], [2.112, 1.063, 20.67], [7.153, 6.312, 24.716], [2.237, 9.262, 15.327], [3.571, 8.126, 19.08], [1.945, 8.061, 22.759], [0.532, 9.811, 23.24], [8.448, 1.061, 24.344], [2.718, 4.792, 15.49], [7.624, 0.574, 12.027], [1.887, 3.94, 17.28], [8.828, 4.514, 16.764], [4.72, 6.495, 15.348], [2.607, 9.852, 13.528], [0.771, 1.078, 19.148], [6.494, 7.462, 14.996], [3.359, 4.4, 18.87], [6.676, 1.185, 17.029], [5.772, 4.743, 15.338], [4.547, 10.411, 17.222], [0.931, 6.46, 14.506], [8.876, 7.986, 19.11], [8.696, 4.771, 18.802], [0.898, 8.001, 19.106], [4.836, 3.078, 14.61], [6.106, 1.634, 14.901], [0.132, 6.022, 17.387], [3.512, 7.941, 12.926], [4.7, 6.465, 17.266], [7.931, 8.864, 14.909], [0.668, 7.864, 16.408]]}, "run_times": ["melt and quench of 2 cells with the learned potential PET-MAD, 64 runs (167 atoms): 2,198 to 5,566 s each on 4 vCPUs (AMD EPYC, Intel Xeon).", "r²SCAN relaxation, 126 runs (167 atoms): 464 to 2,508 s each on 16 vCPUs (AMD EPYC, Intel Xeon).", "HSE06 single point, 4 runs (167 atoms): 649 to 1,400 s each on 16 vCPUs (AMD EPYC, Intel Xeon)."]}